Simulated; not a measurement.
{"formula": "Na3LiCe3S8", "space_group": "R-3m", "property": "band gap", "method": {"name": "HSE06, without phonons or spin–orbit coupling, but for the values that name the coupling", "program": "dft", "known_error": "In our three tests on gaps that end in an empty f level, HSE06 without spin–orbit coupling lay 0 to 1.1 eV above the measured optical gap."}, "notes": ["The change that spin–orbit coupling makes to the gap is from HSE06 made self-consistent with it.", "Coordinates of k are in the reciprocal axes of the conventional cell.", "The remaining notes are on the crystal's structure and ground state.", "r²SCAN leaves the 4f electron of trivalent Ce at the Fermi level, which can make an insulator a metal. A partly filled 4f shell has several states in r²SCAN, and a calculation can end in one that is up to 0.1 eV per atom above the lowest."], "caution": "The crystal's structure or ground state is in some doubt; see the notes after the results.", "structure": {"cell": {"a": 8.038, "c": 19.569}, "sites": [["Na", "9d", 0.5, 0, 0.5], ["Li", "3a", 0, 0, 0], ["Ce", "9e", 0.5, 0, 0], ["S", "6c", 0, 0, 0.2541], ["S", "18h", 0.1634, 0.8366, 0.5941]], "relaxed_in": "r²SCAN", "starting_structure": "a calculated one from the Alexandria database"}, "values": {"band_gap_eV": 1.76, "gap_type": "indirect", "valence_top_at": "zone-boundary point k = (0, 0.5, 1)", "conduction_bottom_at": "zone-boundary point k = (0, 0, 1.5)", "least_direct_gap_eV": 1.82, "least_direct_gap_at": "zone-boundary point k = (0, 0.5, 1)", "band_gap_with_spin_orbit_eV": 1.66, "least_direct_gap_with_spin_orbit_eV": 1.71}, "ground_state": {"method": "r²SCAN", "program": "dft", "energy_above_hull_meV_per_atom": 80, "band_gap_eV": 0.92, "magnetic_order": "none"}, "notes_on_the_results": {"notes": ["The remaining notes are on the crystal's structure and ground state.", "Its Ce comes out tetravalent, with no moment, which is doubtful in a compound without N, O, F or Cl: in our tests Ce was trivalent in all 30 such compounds that had a gap and a measured structure, though most of their formulas ask for that. So the real crystal, if it exists, may have moments on Ce, and then a narrower gap or none, whatever the method's usual error."]}, "run_times": {"this_property": ["HSE06 single point with band energies, 2 runs (15 atoms, bands at 2 k-points): 27 s (16 k-points) and 2.1 min (50 k-points) on 16 vCPUs.", "r²SCAN+SOC single point with band energies (15 atoms, 3×3×3 k-mesh, with a search for the band edges over many further k-points): 10 s on 16 vCPUs (Intel Xeon).", "HSE06+SOC single point with band energies (15 atoms, 16 k-points, bands at 1 k-point): 5.0 min on 16 vCPUs (Intel Xeon).", "Together these used 2.1 vCPU-hours."]}}